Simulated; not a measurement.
{"formula": "Ce6CoBr10", "space_group": "P-1", "property": "magnetic ground state among collinear orders", "method": {"name": "r²SCAN+rVV10", "program": "dft", "known_error": "On compounds of Ce, Yb and the actinides in our tests, it told rightly whether a magnet has a net moment or is an antiferromagnet in 29 of 41, and gave moments to 30 of 43 that have no magnetic order. Its competing phases and elements may have used any of our builds. Put on one zero, their energies agreed within 0.13 meV per atom in nine of ten, but about one magnetic run in fifty ended in another state."}, "notes": ["The moments are spins alone, and a site's is that within a sphere whose radius is about 0.4 of its atom's shortest bond.", "A label such as Ce1 counts that element's sites, in the structure's order.", "r²SCAN leaves the 4f electron of trivalent Ce at the Fermi level, which can make an insulator a metal. A partly filled 4f shell has several states in r²SCAN, and a calculation can end in one that is up to 0.1 eV per atom above the lowest.", "Beside the open 4f shell of trivalent Ce, Eu or Yb, the gap in r²SCAN+rVV10 usually opens at the 4f levels, and was 4 to 8 times too narrow in our tests on five oxides.", "The moment on Ce is the spin alone, without the orbital moment, which opposes the spin and is usually larger."], "caution": "Some of these results are doubtful; see the notes after them.", "values": {"magnetic_order": "ferrimagnetic", "kind_of_order_is_decided_in_this_method": false, "net_moment_μB_per_formula_unit": 7.0, "magnetisation_T": 0.14, "site_moments_μB": {"Ce1": 1.11, "Ce2": 1.01, "Ce3": 1.13, "Co": -0.74}, "list_of_orders": [{"order": "the ground state's order (spins opposed in none of the Ce1–Ce2 pairs at 3.79 Å, none of the Ce1–Ce1 pairs at 4.64 Å, none of the Ce1–Ce3 pairs at 4.66 Å, none of the Ce2–Ce2 pairs at 4.70 Å and all of the Ce2–Co pairs at 2.49 Å)", "energy_meV_per_magnetic_atom": 0}, {"order": "spins opposed in none of the Ce1–Ce2 pairs at 3.79 Å, all of the Ce1–Ce1 pairs at 4.64 Å, none of the Ce1–Ce3 pairs at 4.66 Å, none of the Ce2–Ce2 pairs at 4.70 Å and all of the Ce2–Co pairs at 2.49 Å", "energy_meV_per_magnetic_atom": 0.4}, {"order": "spins opposed in none of the Ce1–Ce2 pairs at 3.79 Å, none of the Ce1–Ce1 pairs at 4.64 Å, none of the Ce1–Ce3 pairs at 4.66 Å, all of the Ce2–Ce2 pairs at 4.70 Å and all of the Ce2–Co pairs at 2.49 Å", "energy_meV_per_magnetic_atom": 0.4}, {"order": "spins opposed in all of the Ce1–Ce2 pairs at 3.79 Å, none of the Ce1–Ce1 pairs at 4.64 Å, none of the Ce1–Ce3 pairs at 4.66 Å, none of the Ce2–Ce2 pairs at 4.70 Å and none of the Ce2–Co pairs at 2.49 Å (0.4 μB on Co)", "energy_meV_per_magnetic_atom": 9.8}]}, "structure": {"cell": {"a": 7.644, "b": 9.095, "c": 9.572, "alpha": 111.99, "beta": 107.72, "gamma": 97.26}, "sites": [["Ce", "2i", 0.0149, 0.8823, 0.679], ["Ce", "2i", 0.117, 0.77, 0.0398], ["Ce", "2i", 0.3865, 0.2116, 0.1578], ["Co", "1a", 0, 0, 0], ["Br", "2i", 0.1006, 0.8324, 0.3689], ["Br", "2i", 0.1785, 0.6147, 0.7222], ["Br", "2i", 0.2635, 0.4711, 0.0722], ["Br", "2i", 0.3932, 0.2897, 0.486], ["Br", "2i", 0.4464, 0.0772, 0.8264]], "relaxed_in": "r²SCAN+rVV10", "starting_structure": "a guess, made by putting other elements into another crystal's structure, and relaxing or resizing it with learned potentials"}, "ground_state": {"method": "r²SCAN+rVV10", "program": "dft", "energy_above_hull_meV_per_atom": 14}, "notes_on_the_results": {"notes": ["By their coarse meshes of k-points, the list's energies can be several meV off.", "One compound that might be among its lowest competing phases, Ce₇CoBr₁₂ (from Alexandria, space group R-3, with 20 atoms in its primitive cell), went uncalculated, so the energy above the hull may be too low.", "The magnetic order is undecided, since the lowest states are too close to rank with confidence. One of them has opposed spins and no net moment, and the values are for another. Spins are opposed in all of the Ce2–Co pairs at 2.49 Å and in all of the Ce1–Co pairs at 2.89 Å.", "This is the lowest state found from 52 collinear starts. The list's distances and energies, per Ce or Co atom, are from rougher runs with fewer k-points, on the structure relaxed from parallel spins. Some spins of a parallel start turned over by themselves, so there is no relaxed parallel state to compare with. The list leaves out further states, from +0.6 up."]}}